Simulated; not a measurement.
{"formula": "ZnSn", "space_group": "P6_3/mmc", "property": "relaxed structure and formation energy", "method": {"name": "r²SCAN", "program": "dft", "known_error": "On alloys and other crystals with few anions or none in our tests, it missed measured formation enthalpies by 0.05 eV per atom and volumes by 1.5% on average. Its competing phases and elements may have used any of our builds. Put on one zero, their energies agreed within 0.13 meV per atom in nine of ten, but about one magnetic run in fifty ended in another state."}, "notes": ["A learned potential took the relaxation's first steps, and DFT finished it. No distortion of lower symmetry was looked for, except any that an order of spins or orbitals brings, so the crystal may be unstable against one.", "The values with spin–orbit coupling rest on a further run, with no atom moved. All the others leave it out.", "The hull is built from a list of measured and predicted phases of these elements, in the same method. Most of those were relaxed by a learned potential and then loosely by DFT, which in a few left the potential's cell as it was.", "The states at the Fermi level are averaged over about 0.1 eV.", "The formation energy is relative to hcp Zn and grey Sn.", "r²SCAN puts grey tin, the reference for Sn, about 0.1 eV per atom too far below white tin, the metal (against the real difference in Mehl et al., arXiv:2010.07168). So a metal's formation energy can be about 0.1 eV too high for each Sn atom, as our fit to measured intermetallics also finds, with a wide scatter. That changes its energy above the hull only where elemental Sn is a competing phase."], "values": {"formation_energy_eV_per_atom": 0.11, "energy_above_hull_meV_per_atom": 110, "cohesive_energy_eV_per_atom": 2.26, "band_gap_eV": 0.0, "states_at_fermi_level_per_eV_per_atom": 0.37, "unenhanced_sommerfeld_coefficient_mJ_per_K2_per_mol_of_atoms": 0.88, "density_g_per_cm3": 7.02, "volume_Å3_per_atom": 21.78, "magnetic_order": "none", "formation_energy_with_spin_orbit_eV_per_atom": 0.112, "band_gap_with_spin_orbit_eV": 0.0, "states_at_fermi_level_with_spin_orbit_per_eV_per_atom": 0.38, "dimensions_of_bonding": 3, "is_polar": false, "nearest_neighbours_Å": {"Zn–Zn": 2.59, "Zn–Sn": 2.86}, "neighbours": {"Zn": "2 Zn at 2.59 Å (180° apart) and 6 Sn at 2.86 Å", "Sn": "6 Zn at 2.86 Å and 6 Sn at 3.63 Å"}, "lowest_mixture_of_other_formulas": [{"formula": "Sn", "share_of_atoms": 0.5}, {"formula": "Zn", "share_of_atoms": 0.5}], "energy_above_that_mixture_meV_per_atom": 110}, "structure": {"cell": {"a": 4.411, "c": 5.171}, "sites": [["Zn", "2a", 0, 0, 0], ["Sn", "2c", "1/3", "2/3", 0.25]], "relaxed_in": "r²SCAN", "before_relaxation": {"source": "a calculated one from the Alexandria database", "space_group": "P6_3/mmc", "cell": {"a": 4.482, "c": 5.209}, "sites": [["Zn", "2a", 0, 0, 0], ["Sn", "2c", "1/3", "2/3", 0.25]]}}, "notes_on_the_results": {"notes": ["Another structure of this formula, one built by analogy in space group Cm, lies 43 meV per atom above the crystal.", "No lower state came from starting with parallel spins."]}, "run_times": {"relaxation_and_ground_state": ["The learned potential PET-MAD, first guess at the structure, which DFT may not use (4 atoms): 13 s on 4 vCPUs (AMD EPYC).", "r²SCAN single point, 4 runs (4 atoms): from 5 s (135 k-points, spin-polarised) to 7 s (448 k-points, spin-polarised, light settings) on 4 vCPUs (AMD EPYC), summing to 24 s.", "r²SCAN relaxation (4 atoms, 567 k-points, 4 steps): 9 s on 4 vCPUs (AMD EPYC).", "r²SCAN relaxation (4 atoms, 2,925 k-points, 5 steps): 9 s on 16 vCPUs (AMD EPYC).", "r²SCAN single point with band energies (4 atoms, 648 k-points, bands at 209 k-points): 8 s on 4 vCPUs (AMD EPYC).", "r²SCAN single point with density of states (4 atoms, 1,859 k-points): 12 s on 4 vCPUs (AMD EPYC).", "r²SCAN+SOC single point with density of states (4 atoms, 1,859 k-points): 13 s on 16 vCPUs (AMD EPYC).", "Together these used 10 vCPU-minutes."]}}